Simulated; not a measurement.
{"formula": "Ba3In3Al2", "space_group": "Cmcm", "property": "relaxed structure and formation energy", "method": {"name": "r²SCAN", "program": "dft", "known_error": "On alloys and other crystals with few anions or none in our tests, it missed measured formation enthalpies by 0.05 eV per atom and volumes by 1.5% on average. Its competing phases and elements may have used any of our builds. Put on one zero, their energies agreed within 0.13 meV per atom in nine of ten, but about one magnetic run in fifty ended in another state."}, "notes": ["A learned potential took the relaxation's first steps, and DFT finished it. No distortion of lower symmetry was looked for, except any that an order of spins or orbitals brings, so the crystal may be unstable against one.", "The hull is built from a list of measured and predicted phases of these elements, in the same method. Most of those were relaxed by a learned potential and then loosely by DFT, which in a few left the potential's cell as it was.", "The states at the Fermi level are averaged over about 0.1 eV.", "A label such as Ba1 counts that element's sites, in the structure's order.", "The formation energy is relative to bcc Ba, tetragonal In and fcc Al.", "Our list of phases has no other structure of this formula, so none was compared."], "values": {"formation_energy_eV_per_atom": -0.484, "energy_above_hull_meV_per_atom": 18, "cohesive_energy_eV_per_atom": 3.05, "band_gap_eV": 0.0, "states_at_fermi_level_per_eV_per_atom": 0.41, "unenhanced_sommerfeld_coefficient_mJ_per_K2_per_mol_of_atoms": 0.97, "density_g_per_cm3": 5.11, "volume_Å3_per_atom": 32.91, "magnetic_order": "none", "dimensions_of_bonding": 3, "is_polar": false, "nearest_neighbours_Å": {"In–Al": 2.91, "Ba–In": 3.5}, "neighbours": {"Ba1": "5 In (2 at 3.53, 2 at 3.67 and 1 at 3.69 Å), 4 Al at 3.77 Å and 6 Ba (4 at 4.33 and 2 at 4.35 Å)", "Ba2": "7 In at 3.50 to 3.86 Å, 4 Al (2 at 3.55, 1 at 3.68 and 1 at 3.79 Å) and 4 Ba (1 at 4.20, 2 at 4.33 and 1 at 4.35 Å)", "In1": "2 Al at 2.91 Å (124° apart) and 7 Ba (2 at 3.53, 4 at 3.68 and 1 at 3.69 Å)", "In2": "3 Al (2 at 2.93 and 1 at 2.98 Å), 1 In at 3.36 Å and 6 Ba at 3.50 to 3.86 Å", "Al": "4 In (1 at 2.91, 2 at 2.93 and 1 at 2.98 Å) and 6 Ba at 3.55 to 3.79 Å"}, "lowest_mixture_of_other_formulas": [{"formula": "BaIn2", "space_group": "Imma", "share_of_atoms": 0.394, "formation_energy_eV_per_atom": -0.655, "structure_is_from": "the Materials Project"}, {"formula": "Ba21Al40", "space_group": "P31m", "share_of_atoms": 0.381, "formation_energy_eV_per_atom": -0.298, "structure_is_from": "the Materials Project"}, {"formula": "BaIn", "space_group": "Cmcm", "share_of_atoms": 0.225, "formation_energy_eV_per_atom": -0.579, "structure_is_from": "the Materials Project"}], "energy_above_that_mixture_meV_per_atom": 18}, "structure": {"cell": {"a": 5.036, "b": 12.347, "c": 16.937}, "sites": [["Ba", "4c", 0, 0.1208, 0.25], ["Ba", "8f", 0, 0.4135, 0.1067], ["In", "4c", 0, 0.8215, 0.25], ["In", "8f", 0, 0.1284, 0.0331], ["Al", "8f", 0, 0.2889, 0.5979]], "relaxed_in": "r²SCAN", "before_relaxation": {"source": "a calculated one from the Alexandria database", "space_group": "Cmcm", "cell": {"a": 5.072, "b": 12.343, "c": 16.979}, "sites": [["Ba", "4c", 0, 0.1208, 0.25], ["Ba", "8f", 0, 0.413, 0.1078], ["In", "4c", 0, 0.8223, 0.25], ["In", "8f", 0, 0.1283, 0.0335], ["Al", "8f", 0, 0.2904, 0.598]]}}, "notes_on_the_results": {"notes": ["The relaxed crystal is itself among the listed phases, one from Alexandria.", "No moments survive from a start with parallel spins."]}, "run_times": {"relaxation_and_ground_state": ["The learned potential PET-MAD, first guess at the structure, which DFT may not use (16 atoms): 14 s on 4 vCPUs (AMD EPYC).", "r²SCAN single point, 2 runs (16 atoms): 19 s (80 k-points, light settings) and 31 s (24 k-points, spin-polarised) on 4 vCPUs (AMD EPYC).", "r²SCAN single point, 2 runs (16 atoms): 9 s (160 k-points) and 11 s (80 k-points, spin-polarised, light settings) on 16 vCPUs (AMD EPYC).", "r²SCAN relaxation (16 atoms, 96 k-points, 6 steps): 20 s on 16 vCPUs (AMD EPYC).", "r²SCAN single point with band energies (16 atoms, 96 k-points, bands at 112 k-points): 21 s on 16 vCPUs (AMD EPYC).", "Together these used 21 vCPU-minutes."]}}